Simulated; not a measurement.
{"material": "amorphous SiO₂/largely crystalline HfO₂ with an oxide layer of 75% Ca and 25% Sr", "family": "dipole layers between amorphous silica and largely crystalline hafnia", "design": {"dopant": "Sr", "codopant": "Ca", "share": 75}, "added_cations_1e14_per_cm2": {"Ca": 5.44, "Sr": 1.81}, "method": "Learned potentials made this structure. NEP89 quenched the two films, and PET-MAD relaxed them, and then, with every mass set to 25 u, melted the middle of the stack at 5000 K, held it at 3200 K for 4.5 ps, cooled it to 1400 K in 9 ps and then to 100 K, and relaxed it. r²SCAN at 500 eV (PAW, Γ point, dipole correction) then relaxed it for up to 12 steps, towards 0.12 eV/Å. Atoms tagged 0 stayed where the potentials put them, and those tagged 2 moved as one body. The undoped stacks' and crystalline oxides' values were calculated beforehand in the DFT code, with the same PAW files. A threshold shift is the vacuum step of a blank, which is the same stack with a layer of HfO₂, less this stack's.", "check_against_measurements": "This method missed its check: for six elements, differences between mean shifts were 0.32 V off, where 0.25 was allowed and predicting no change gives 0.44. That supports a large change's direction, and not its size. The other quantities are unchecked. No measured shift was compared for Ca. Measured with Sr alone, in other stacks: the most negative of five caps of unknown dose (Kirsch et al., Applied Physics Letters, 2008), whose shifts were 0.25 to 0.6 V in size (Sivasubramani et al., VLSI Symposium 2007).", "limits": "There is no silicon channel, gate metal or fixed charge, and the layer was put at the interface by hand. The potentials have no explicit long-range electrostatics. PET-MAD's energies favour large dipoles more than r²SCAN's do, so it probably exaggerates differences between layers. The slab's free faces can set its gap. The melt's height is fixed by an assumed volume for each oxide, which the added thickness mostly repeats.", "note": "This is one small glass. Its step scatters from glass to glass by 0.6 to 1.2 V, depending on the layer, so only the mean of many is a prediction. A state's shares are as the DFT code divides it among the atoms, and another division would give other shares.", "zero_of_the_shifts": "The blank only adds HfO₂ to HfO₂, which should shift nothing, yet its vacuum step lies 0.26 ± 0.05 V from that of the stack with no layer, for an unknown cause. So the zero of these shifts is unsure by about that much, and those from the blank were mostly more negative than the measured ones.", "threshold_shift_of_all_cells_V": {"mean": -0.994, "standard_error": 0.088, "cells": 128, "mean_from_the_stack_with_no_layer": -0.729}, "r2SCAN": {"vacuum_step_hafnia_less_silica_eV": -1.502, "slab_gap_eV": 4.118, "highest_filled_state_shares": {"O": 0.95, "Si": 0.03, "Hf": 0.0, "Ca": 0.02, "Sr": 0.0}, "lowest_empty_state_shares": {"O": 0.4, "Si": 0.0, "Hf": 0.6, "Ca": 0.0, "Sr": 0.0}, "threshold_shift_V": 0.212, "largest_force_left_eV_per_angstrom": 0.109, "dopants": {"Ca": {"effective_coordination_number": 4.7, "oxygen_bond_angstrom": 2.312, "share_of_its_oxygens_on_Si": 0.58, "share_of_its_oxygens_on_Hf": 0.5}, "Sr": {"effective_coordination_number": 5.13, "oxygen_bond_angstrom": 2.518, "share_of_its_oxygens_on_Si": 0.5, "share_of_its_oxygens_on_Hf": 0.6}}, "Si_O_Si_bridges": 41, "oxygens_on_one_Si": 14, "O_O_bonds": 0}, "structure_from_the_learned_potentials": {"cell_angstrom": [10.5, 10.5, 28.0], "elements": "O O O Si O Si Si Si Si O O O Si O O Si O O Si O Si O O Si O Si O Si O Si O O O O O Si O O Si O Si O O O O O O Si O O O O O O O Si O Si Si Si Si O Si O O O O O Si O O O O Hf O Hf Hf O O O O O O O O O Hf Hf O O O Hf O Hf O O O O Hf O Hf O O O Hf O Hf Hf O O O O Hf Hf Hf O Hf Hf O Hf O O O Hf Hf Hf O O O Hf O Hf O O O O O O O O Hf O O O Ca O O O Sr O Ca Sr Ca Ca O Ca O Ca O O", "tags": "1010011110010111110000110000100011111101010100100001000111101011010101002212212212222111212111222221221121112122122111121111221212211121211112221111111111111111", "positions_angstrom": [[3.017, 4.943, 9.944], [8.64, 5.703, 7.291], [2.293, 9.825, 8.914], [5.654, 4.928, 6.482], [6.681, 10.021, 8.591], [5.987, 0.988, 8.943], [2.203, 1.791, 13.188], [4.814, 7.968, 11.171], [1.685, 4.848, 9.065], [6.353, 4.644, 7.928], [8.553, 8.902, 7.173], [1.04, 2.439, 12.164], [1.719, 0.686, 8.272], [4.553, 6.538, 11.805], [6.332, 4.101, 12.204], [9.158, 9.923, 11.359], [4.689, 0.58, 9.954], [9.52, 2.337, 10.693], [2.967, 1.622, 5.703], [2.766, 3.223, 5.392], [8.082, 9.222, 8.67], [2.188, 3.916, 7.761], [7.862, 7.758, 9.323], [0.458, 1.583, 10.913], [8.873, 7.211, 5.144], [7.969, 4.474, 8.138], [9.904, 9.843, 5.132], [2.728, 4.519, 6.346], [7.365, 6.133, 11.154], [0.227, 0.651, 5.673], [0.451, 7.987, 6.514], [4.494, 1.259, 5.21], [8.979, 4.421, 12.176], [8.97, 10.081, 9.73], [8.424, 4.476, 9.645], [2.791, 8.275, 9.185], [1.3, 1.619, 9.544], [6.374, 8.49, 11.38], [8.563, 2.838, 5.75], [2.967, 0.898, 12.041], [8.208, 5.837, 5.72], [6.722, 2.124, 9.768], [2.876, 1.287, 7.297], [5.551, 0.801, 12.549], [8.455, 3.114, 7.364], [5.592, 3.574, 5.616], [2.833, 3.055, 13.865], [9.53, 8.482, 5.96], [0.432, 0.506, 7.289], [6.58, 5.996, 5.673], [1.726, 0.815, 5.011], [1.48, 9.795, 16.939], [4.114, 5.325, 6.607], [0.811, 6.047, 8.3], [7.326, 1.817, 5.335], [7.692, 7.666, 10.923], [4.039, 9.232, 11.88], [4.427, 0.328, 11.55], [5.924, 3.008, 15.99], [1.43, 6.865, 7.048], [9.543, 3.98, 10.692], [1.761, 5.754, 5.897], [7.473, 5.18, 12.487], [0.524, 4.406, 10.209], [8.563, 4.352, 5.065], [1.942, 7.763, 10.439], [5.712, 1.647, 7.449], [4.396, 8.067, 9.587], [5.797, 2.002, 5.878], [9.033, 8.296, 11.626], [2.737, 7.598, 7.678], [9.898, 2.016, 5.369], [8.44, 3.049, 21.176], [9.914, 10.048, 22.56], [6.502, 1.606, 15.433], [9.915, 3.048, 22.56], [2.076, 8.298, 21.457], [7.07, 6.749, 17.143], [0.709, 4.796, 22.928], [3.189, 6.548, 21.172], [9.24, 0.814, 15.499], [5.91, 6.55, 20.979], [8.768, 1.3, 22.989], [3.517, 4.798, 22.987], [8.438, 6.552, 21.176], [7.084, 1.3, 19.299], [5.57, 2.87, 18.918], [5.701, 10.045, 18.895], [0.709, 8.299, 22.931], [7.05, 4.924, 19.388], [5.909, 10.049, 20.979], [0.381, 6.72, 15.404], [6.279, 4.354, 15.238], [0.798, 6.483, 18.89], [0.663, 3.048, 20.972], [5.958, 1.298, 22.936], [3.192, 3.049, 21.172], [8.769, 8.301, 22.989], [4.663, 3.047, 22.562], [6.916, 9.994, 17.234], [7.327, 1.3, 21.464], [3.516, 1.299, 22.986], [4.617, 4.846, 18.778], [1.399, 0.786, 14.188], [7.328, 4.799, 21.462], [1.135, 8.458, 14.365], [5.829, 6.537, 18.881], [8.337, 8.495, 17.554], [0.66, 10.047, 20.973], [4.559, 1.166, 18.81], [0.661, 6.549, 20.974], [8.77, 4.801, 22.988], [6.14, 6.445, 15.318], [7.325, 8.3, 21.466], [2.078, 4.797, 21.457], [1.852, 8.3, 19.368], [3.215, 4.729, 17.304], [0.305, 10.006, 15.373], [1.424, 1.268, 19.259], [4.66, 10.048, 22.563], [9.614, 5.367, 15.919], [6.91, 2.993, 17.381], [2.095, 4.797, 19.24], [0.653, 3.164, 18.73], [2.077, 1.299, 21.456], [9.914, 6.549, 22.56], [1.124, 5.557, 14.095], [5.958, 4.798, 22.933], [4.331, 6.079, 16.264], [4.661, 6.547, 22.563], [5.913, 3.048, 20.978], [8.158, 1.246, 17.129], [10.083, 4.915, 18.956], [9.352, 10.297, 18.079], [3.516, 8.298, 22.985], [7.144, 8.275, 19.343], [0.709, 1.299, 22.928], [9.566, 2.604, 17.648], [1.729, 6.476, 16.994], [9.911, 7.863, 18.557], [0.714, 9.921, 18.81], [3.188, 10.049, 21.173], [8.437, 10.05, 21.176], [5.957, 8.298, 22.938], [1.771, 8.999, 12.239], [0.208, 0.034, 11.443], [9.431, 8.408, 15.828], [8.279, 0.154, 12.444], [2.621, 5.044, 12.392], [7.423, 6.173, 13.74], [8.396, 4.706, 17.596], [0.251, 3.389, 15.02], [7.247, 2.082, 11.871], [5.291, 4.896, 10.265], [4.716, 8.301, 18.412], [3.494, 8.226, 16.473], [4.504, 3.138, 16.818], [6.634, 10.15, 14.165], [1.667, 3.477, 17.026], [5.49, 8.273, 15.032]]}, "structure_after_r2SCAN": {"cell_angstrom": [10.5, 10.5, 28.0], "elements": "O O O Si O Si Si Si Si O O O Si O O Si O O Si O Si O O Si O Si O Si O Si O O O O O Si O O Si O Si O O O O O O Si O O O O O O O Si O Si Si Si Si O Si O O O O O Si O O O O Hf O Hf Hf O O O O O O O O O Hf Hf O O O Hf O Hf O O O O Hf O Hf O O O Hf O Hf Hf O O O O Hf Hf Hf O Hf Hf O Hf O O O Hf Hf Hf O O O Hf O Hf O O O O O O O O Hf O O O Ca O O O Sr O Ca Sr Ca Ca O Ca O Ca O O", "tags": "1010011110010111110000110000100011111101010100100001000111101011010101002212212212222111212111222221221121112122122111121111221212211121211112221111111111111111", "positions_angstrom": [[3.095, 4.964, 9.864], [8.64, 5.703, 7.291], [2.27, 9.818, 8.926], [5.654, 4.928, 6.482], [6.681, 10.021, 8.591], [6.005, 0.998, 8.928], [2.373, 1.845, 13.091], [4.911, 7.995, 11.075], [1.725, 4.865, 9.046], [6.353, 4.644, 7.928], [8.553, 8.902, 7.173], [1.103, 2.437, 12.164], [1.719, 0.686, 8.272], [4.694, 6.545, 11.674], [6.432, 4.13, 12.193], [9.211, 9.925, 11.324], [4.703, 0.574, 9.895], [9.567, 2.343, 10.699], [2.967, 1.622, 5.703], [2.766, 3.223, 5.392], [8.082, 9.222, 8.67], [2.188, 3.916, 7.761], [7.911, 7.752, 9.299], [0.504, 1.594, 10.914], [8.873, 7.211, 5.144], [7.969, 4.474, 8.138], [9.904, 9.843, 5.132], [2.728, 4.519, 6.346], [7.453, 6.124, 11.09], [0.227, 0.651, 5.673], [0.451, 7.987, 6.514], [4.494, 1.259, 5.21], [9.079, 4.448, 12.15], [8.995, 10.087, 9.706], [8.472, 4.443, 9.628], [2.842, 8.285, 9.16], [1.328, 1.634, 9.537], [6.465, 8.506, 11.328], [8.563, 2.838, 5.75], [3.022, 0.898, 11.925], [8.208, 5.837, 5.72], [6.709, 2.153, 9.766], [2.876, 1.287, 7.297], [5.601, 0.829, 12.484], [8.455, 3.114, 7.364], [5.592, 3.574, 5.616], [3.064, 3.129, 13.662], [9.53, 8.482, 5.96], [0.432, 0.506, 7.289], [6.58, 5.996, 5.673], [1.726, 0.815, 5.011], [1.855, 9.835, 16.798], [4.114, 5.325, 6.607], [0.811, 6.047, 8.3], [7.326, 1.817, 5.335], [7.775, 7.659, 10.898], [4.135, 9.231, 11.837], [4.493, 0.326, 11.487], [6.188, 3.074, 15.818], [1.43, 6.865, 7.048], [9.611, 3.985, 10.667], [1.761, 5.754, 5.897], [7.582, 5.206, 12.438], [0.593, 4.399, 10.197], [8.563, 4.352, 5.065], [2.057, 7.714, 10.43], [5.712, 1.647, 7.449], [4.462, 8.149, 9.51], [5.797, 2.002, 5.878], [9.113, 8.3, 11.593], [2.737, 7.598, 7.678], [9.898, 2.016, 5.369], [8.839, 3.115, 20.994], [10.313, 10.114, 22.379], [6.738, 1.682, 15.224], [10.315, 3.114, 22.379], [2.476, 8.364, 21.276], [7.392, 6.827, 16.997], [1.109, 4.862, 22.747], [3.589, 6.614, 20.991], [9.536, 0.958, 15.286], [6.31, 6.616, 20.797], [9.168, 1.365, 22.808], [3.916, 4.864, 22.805], [8.837, 6.617, 20.995], [7.477, 1.371, 19.107], [5.944, 2.942, 18.756], [6.07, 10.11, 18.73], [1.108, 8.365, 22.75], [7.407, 4.979, 19.215], [6.308, 10.114, 20.798], [0.633, 6.797, 15.25], [6.485, 4.445, 15.088], [1.13, 6.558, 18.716], [1.062, 3.113, 20.791], [6.357, 1.364, 22.754], [3.591, 3.114, 20.991], [9.168, 8.366, 22.808], [5.062, 3.113, 22.381], [7.266, 10.064, 17.048], [7.726, 1.365, 21.283], [3.915, 1.365, 22.804], [4.974, 4.898, 18.647], [1.664, 0.879, 14.185], [7.727, 4.865, 21.281], [1.379, 8.567, 14.266], [6.16, 6.592, 18.723], [8.671, 8.56, 17.404], [1.06, 10.113, 20.792], [4.94, 1.233, 18.682], [1.06, 6.615, 20.792], [9.169, 4.867, 22.807], [6.385, 6.534, 15.226], [7.724, 8.366, 21.284], [2.478, 4.863, 21.276], [2.233, 8.355, 19.182], [3.531, 4.774, 17.19], [0.572, 10.085, 15.312], [1.774, 1.331, 19.072], [5.06, 10.114, 22.382], [9.856, 5.461, 15.761], [7.231, 3.063, 17.166], [2.451, 4.868, 19.068], [0.981, 3.221, 18.557], [2.477, 1.365, 21.275], [10.313, 6.615, 22.379], [1.307, 5.64, 13.922], [6.357, 4.864, 22.752], [4.623, 6.161, 16.216], [5.06, 6.613, 22.382], [6.312, 3.113, 20.797], [8.485, 1.324, 16.923], [10.433, 4.982, 18.79], [9.754, 10.371, 17.785], [3.915, 8.364, 22.803], [7.513, 8.356, 19.178], [1.108, 1.365, 22.747], [9.894, 2.675, 17.48], [2.007, 6.524, 16.813], [10.268, 7.969, 18.413], [1.073, 9.971, 18.644], [3.588, 10.115, 20.992], [8.837, 10.115, 20.995], [6.356, 8.364, 22.756], [1.871, 9.047, 12.138], [0.254, 0.041, 11.422], [9.687, 8.475, 15.657], [8.333, 0.16, 12.401], [2.778, 5.142, 12.254], [7.605, 6.274, 13.625], [8.732, 4.76, 17.449], [0.496, 3.454, 14.878], [7.312, 2.099, 11.86], [5.381, 4.806, 10.227], [5.084, 8.373, 18.286], [3.749, 8.302, 16.381], [4.802, 3.18, 16.704], [6.744, 10.174, 14.071], [1.973, 3.55, 16.856], [5.676, 8.334, 14.94]]}, "run_times": ["melt and quench of 2 cells with the learned potential PET-MAD, 64 runs (160 atoms): 1,913 to 5,039 s each on 4 vCPUs (AMD EPYC, Intel Xeon).", "r²SCAN relaxation, 128 runs (160 atoms): 140 to 830 s each on 16 vCPUs (AMD EPYC, Intel Xeon).", "HSE06 single point, 4 runs (160 atoms): 437 to 638 s each on 16 vCPUs (AMD EPYC)."]}